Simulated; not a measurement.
{"formula": "U2Np3O10", "space_group": "P-1", "property": "relaxed structure and formation energy", "method": {"name": "r²SCAN+U (U = 1 eV on uranium and 1 eV on Np)", "program": "dft", "known_error": "On 18 oxides and halides of Np and Pu in our tests, each left out of the fit of its elements' energies, it missed measured formation enthalpies by 0.04 eV per atom on average, but, partly against estimated enthalpies, it put some halides 0.05 to 0.27 too low."}, "notes": ["A learned potential took the relaxation's first steps, and DFT finished it. No distortion of lower symmetry was looked for, except any that an order of spins or orbitals brings, so the crystal may be unstable against one.", "The values with spin–orbit coupling rest on a further run, with no atom moved and the spins started along c. All the others leave it out.", "The hull is built from a list of measured and predicted phases of these elements, in the same method. Most of those were relaxed by a learned potential and then loosely by DFT, which in a few left the potential's cell as it was.", "The energies of the metals with a U, and of O₂, F₂ and Cl₂, each have a shift that is fitted to measured formation enthalpies.", "A label such as Np1 counts that element's sites, in the structure's order.", "The formation energy is relative to uranium's fitted energy, Np's fitted energy and O₂'s fitted energy.", "The moments on uranium and neptunium are the spins alone, without the orbital moment, which opposes the spin and is usually as large or larger. The real moments on uranium and neptunium, and their order, may be quite different, or they may vanish.", "Uranium and neptunium have no stable isotopes, so this crystal is radioactive.", "The formation energy isn't corrected for spin–orbit coupling.", "In our tests on UO₂, CeO₂ and CeF₃, the gap in r²SCAN+U was about 1 to 3 eV too narrow (against the measured gaps in Chen and Kaltsoyannis, J. Phys. Chem. C 126, 11426, 2022; Lukens et al., Chemical Science, 2023; and Itoh et al., Journal of Luminescence, 2009).", "r²SCAN+U can choose the wrong magnetic order, or give one to a crystal that really has none."], "caution": "Some of these results are doubtful; see the notes after them.", "values": {"formation_energy_eV_per_atom": -3.677, "energy_above_hull_meV_per_atom": 0, "band_gap_eV": 0.72, "gap_is_direct": false, "least_direct_gap_eV": 0.78, "density_g_per_cm3": 11.01, "volume_Å3_per_atom": 13.54, "magnetic_order": "ferromagnetic", "kind_of_order_is_decided_in_this_method": false, "net_moment_μB_per_formula_unit": 13.0, "band_gap_with_spin_orbit_eV": 0.7, "dimensions_of_bonding": 3, "is_polar": false, "nearest_neighbours_Å": {"Np–O": 2.29, "U–O": 2.29}, "neighbours": {"U": "8 O at 2.29 to 2.44 Å [UO₈ cube]", "Np1 and Np2": "8 O at 2.29 to 2.45 Å [NpO₈ cube]", "O1, O3 and O5": "2 U at 2.29 to 2.44 Å and 2 Np at 2.29 to 2.45 Å", "O2 and O4": "3 Np at 2.32 to 2.40 Å and 1 U at 2.33 to 2.41 Å"}, "shortest_distances_of_other_pairs_Å": {"U–Np": 3.84, "U–U": 3.85, "Np–Np": 3.85}, "lowest_mixture_of_other_formulas": [{"formula": "U3Np2O10", "space_group": "P-1", "share_of_atoms": 0.667, "formation_energy_eV_per_atom": -3.683, "structure_is_by_analogy": true}, {"formula": "NpO2", "space_group": "Fm-3m", "share_of_atoms": 0.333, "formation_energy_eV_per_atom": -3.662, "structure_is_from": "the Materials Project"}], "energy_above_that_mixture_meV_per_atom": 0}, "structure": {"cell": {"a": 5.451, "b": 6.656, "c": 6.697, "alpha": 80.54, "beta": 66.03, "gamma": 66.19}, "sites": [["U", "2i", 0.4016, 0.3987, 0.8004], ["Np", "1a", 0, 0, 0], ["Np", "2i", 0.2009, 0.2003, 0.3996], ["O", "2i", 0.07, 0.305, 0.1015], ["O", "2i", 0.1448, 0.9108, 0.2971], ["O", "2i", 0.2495, 0.508, 0.4908], ["O", "2i", 0.349, 0.1044, 0.6987], ["O", "2i", 0.4262, 0.7014, 0.9015]], "relaxed_in": "r²SCAN+U (U = 1 eV on uranium and 1 eV on Np)", "before_relaxation": {"source": "a guess, made by putting other elements into another crystal's structure, and relaxing or resizing it with learned potentials", "space_group": "C2/m", "cell": {"a": 12.14, "b": 5.435, "c": 8.585, "beta": 134.86}, "sites": [["U", "4i", 0.1993, 0, 0.7994], ["Np", "2a", 0, 0, 0], ["Np", "4i", 0.3997, 0, 0.5993], ["O", "4h", 0, 0.2487, 0.5], ["O", "8j", 0.1003, 0.2491, 0.8981], ["O", "8j", 0.201, 0.2517, 0.2983]]}}, "notes_on_the_results": {"notes": ["The crystal's relaxation began in space group C2/m with 15 atoms in the primitive cell, and didn't keep that symmetry.", "Through its 8 O, U shares edges with 3 U and 9 Np. Through its 8 O, each Np shares edges with 6 U and 6 Np.", "Another structure of this formula, one built by analogy with a form of Y₃U₂O₁₀, in space group C2, lies 1 meV per atom above the crystal, which counts as a tie, and has nearly the same volume.", "The magnetic order is undecided, since an order that lay near or below parallel spins in rougher runs has no final run on this structure.", "Occupations of the f shells' natural orbitals, out of 1 for each spin, with U = 1 eV on Np and 1 eV on uranium: U, majority 0.97 × 2, 0.15, 0.10, 0.06, 0.05 × 2 and minority 0.13, 0.06, 0.05 × 2, 0.04 × 2, 0.03; Np1, majority 0.99 × 3, 0.15, 0.14, 0.08, 0.05 and minority 0.13, 0.06, 0.05, 0.04, 0.03 × 3; Np2, majority 0.99 × 3, 0.15, 0.11, 0.09, 0.06 and minority 0.13, 0.06, 0.05 × 2, 0.03 × 3. These 5f orbitals are found without spin–orbit coupling, which would mix them, so the real states are combinations of them.", "The electrons with a U may settle in several states, and this is the lowest that a search found in this cell. The orbitals with a U have less symmetry than the starting structure, and the atoms were free to follow. An order of f orbitals can distort a crystal far more here than it really does.", "The band gap is indirect, from the zone-boundary point k = (0, 0.5, 0.5) to the zone-boundary point k = (0.5, 0.5, 0). Both edges of the gap belong to the majority spin. The least direct gap within one spin lies at the zone-boundary point k = (0, 0, 0.5). Here k is in the reciprocal axes of the conventional cell.", "Spin–orbit coupling changes the gap by at most a third, and on average narrows the direct gaps by under a third of the least one, so the bands are taken not to be inverted by it."]}, "run_times": {"relaxation_and_ground_state": ["The learned potential PET-OMat, first guess at the structure, which DFT may not use (15 atoms): 13 s on 4 vCPUs (AMD EPYC).", "r²SCAN+U single point, 17 runs (15 atoms): from 2.0 min (80 k-points, light settings) to 15 min (72 k-points, spin-polarised, light settings) on 4 vCPUs, summing to 2.2 h.", "r²SCAN+U single point, 71 runs (spin-polarised): from 15 s (15 atoms, 80 k-points, light settings) to 15 min (30 atoms, 30 k-points, light settings) on 16 vCPUs, summing to 3.4 h.", "r²SCAN+U single point, 4 runs (30 atoms, 128 k-points, spin-polarised): 12 to 30 min each on 32 vCPUs, summing to 90 min.", "r²SCAN+U search for the lowest filling of the orbitals, 2 runs (15 atoms, spin-polarised, light settings): 3.4 min (3×3×3 k-mesh) and 23 min (18 k-points) on 4 vCPUs.", "r²SCAN+U search for the lowest filling of the orbitals (30 atoms, 12 k-points, spin-polarised, light settings): 3.1 min on 16 vCPUs (Intel Xeon).", "r²SCAN+U relaxation, 8 runs (spin-polarised): from 8.2 min (15 atoms, 210 k-points, 2 steps) to 31 min (30 atoms, 48 k-points, 6 steps) on 16 vCPUs (Intel Xeon), summing to 2.0 h.", "r²SCAN+U relaxation, 5 runs (spin-polarised): from 21 min (60 atoms, 84 k-points, 6 steps) to 1.7 h (30 atoms, 60 k-points, 19 steps) on 32 vCPUs, summing to 3.7 h.", "r²SCAN+U single point, with its SCF unconverged (15 atoms, 60 k-points, spin-polarised, light settings): 8.7 min on 4 vCPUs (Intel Xeon).", "r²SCAN+U single point, with its SCF unconverged, 6 runs (30 atoms, spin-polarised): from 2.4 min (30 k-points, light settings) to 22 min (128 k-points) on 16 vCPUs, summing to 65 min.", "r²SCAN+U relaxation, with its SCF unconverged, 7 runs (spin-polarised): from 2.2 min (30 atoms, 48 k-points) to 18 min (30 atoms, 60 k-points) on 16 vCPUs (Intel Xeon), summing to 54 min.", "r²SCAN+U single point with band energies, 3 runs (15 atoms, spin-polarised): from 2.0 min (210 k-points, bands at 24 k-points) to 2.9 min (80 k-points, bands at 19 k-points) on 16 vCPUs (Intel Xeon), summing to 7.4 min.", "r²SCAN+U+SOC single point with band energies, 2 runs (15 atoms, 80 k-points): 6.5 min (bands at 19 k-points) and 20 min (with a search for the band edges over many further k-points) on 16 vCPUs (Intel Xeon).", "Together these used 306 vCPU-hours."]}}